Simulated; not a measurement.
{"formula": "Ca11Al14O32", "space_group": "C2", "property": "point defect", "of": {"defect": "F on O's site", "site": ["O", "4c", 0.2189, 0.2957, 0.6302]}, "method": {"name": "HSE06 supercell at one k-point, with the atoms held where r²SCAN left them after a search in PBEsol, and corrected for its size", "program": "VASP 6.6.1, with our DFT code for the band gap and the permittivities, and pydefect 0.10.1 for the correction", "known_error": "Twenty donors' levels were 0.13 eV from measured ones on average, but the eight deeper than 0.1 eV were 0.3 off and the worst 1.2."}, "notes": ["The remaining notes are on the crystal's structure and ground state.", "The gap in r²SCAN is typically 20 to 30% too narrow, by our tests."], "caution": "Some of these results are doubtful; see the notes after them.", "values": {"host_band_gap_eV": 4.9, "stable_charges": [1, 0, -1], "transition_levels": [{"charges": "+1/0", "above_valence_band_eV": null, "below_conduction_band_eV": null}, {"charges": "0/-1", "above_valence_band_eV": null, "below_conduction_band_eV": null}]}, "structure": {"cell": {"a": 16.972, "b": 11.986, "c": 11.945, "beta": 134.74}, "sites": [["Ca", "2a", 0, 0, 0], ["Ca", "2a", 0, 0.4742, 0], ["Ca", "2b", 0, 0.7275, 0.5], ["Ca", "4c", 0.1124, 0.8637, 0.8609], ["Ca", "4c", 0.1338, 0.3558, 0.3882], ["Ca", "4c", 0.2477, 0.1111, 0.6321], ["Ca", "4c", 0.2499, 0.6098, 0.8871], ["Al", "2a", 0, 0.7359, 0], ["Al", "2b", 0, 0.9886, 0.5], ["Al", "4c", 0.017, 0.5936, 0.2498], ["Al", "4c", 0.0176, 0.1269, 0.2868], ["Al", "4c", 0.1255, 0.3592, 0.8735], ["Al", "4c", 0.2263, 0.8772, 0.2124], ["Al", "4c", 0.2325, 0.8434, 0.7496], ["Al", "4c", 0.2492, 0.6098, 0.6251], ["O", "4c", 0.0325, 0.2602, 0.7382], ["O", "4c", 0.0434, 0.4652, 0.8492], ["O", "4c", 0.0556, 0.6449, 0.1548], ["O", "4c", 0.0622, 0.0582, 0.4525], ["O", "4c", 0.0644, 0.6787, 0.748], ["O", "4c", 0.0683, 0.0458, 0.8844], ["O", "4c", 0.0948, 0.8274, 0.034], ["O", "4c", 0.1008, 0.8968, 0.6555], ["O", "4c", 0.1475, 0.5534, 0.436], ["O", "4c", 0.1497, 0.1633, 0.3613], ["O", "4c", 0.1805, 0.4235, 0.2456], ["O", "4c", 0.1918, 0.0145, 0.2232], ["O", "4c", 0.1926, 0.7106, 0.6571], ["O", "4c", 0.2148, 0.4128, 0.8607], ["O", "4c", 0.2174, 0.3052, 0.0659], ["O", "4c", 0.2189, 0.2957, 0.6302]], "relaxed_in": "r²SCAN", "starting_structure": "a calculated one from the Materials Project"}, "ground_state": {"method": "r²SCAN", "program": "our DFT code", "energy_above_hull_meV_per_atom": 14, "magnetic_order": "none"}, "notes_on_the_results": {"notes": ["Charges from +1 to −1 were calculated, in a supercell of 57 atoms whose images lie 10.4 Å apart. There, at one mean-value k-point, away from Γ, VASP relaxed ten defect structures with PBEsol, and then, with r²SCAN, the best at each charge that the defect held. A relaxation stops, often at its first step in the second functional, once it is predicted to gain under 4 meV more in the first or 8 meV in the second, and that gain is counted. One that runs out of steps may have up to 50 meV left. The size correction (after Kumagai and Oba) uses a static permittivity of 5.8 to 6.3 by axis. Of three sites it is on the one that is lowest at a charge of +1, by 1.39 and 1.42 eV in PBEsol. Its other charges were started only there, and on another site its levels may differ. Of the 16 sites that O has, only three were calculated.", "VASP then ran HSE06 on three of the defect's structures and on the perfect cell, with the atoms held. Those are the states that were stable in r²SCAN or might become so, and the hybrid hasn't tested any other charge. The valence-band top is the perfect cell's highest level, moved by r²SCAN's step from its k-point to the true top, and the gap of 4.9 eV is HSE06's by our DFT code.", "A carrier is widely spread in the hybrid. In so small a cell its exchange with itself and the size correction then make its level too deep, so that isn't settled.", "As the Fermi level rises through the gap, the defect's charge goes from +1 to 0, then −1. (+1/0) isn't settled, and came out 4.71 eV above the valence-band top and 0.19 eV below the conduction-band bottom. (0/−1) isn't settled, and came out 4.80 eV above the valence-band top and 0.10 eV below the conduction-band bottom.", "Counting from the valence-band top, the study from r²SCAN's energies, in the same gap, has (+1/−1) at 4.72 eV.", "At a charge of +1, it has 1 Al at 1.73 Å and 2 Ca at 2.47 to 2.50 Å, where O had 1 Al at 1.70 Å and 2 Ca at 2.26 Å. At a charge of 0, with one unpaired electron, it has 1 Al at 1.73 Å and 2 Ca at 2.46 to 2.50 Å, where O had 1 Al at 1.70 Å and 2 Ca at 2.26 Å. At a charge of −1, it has 2 Ca at 2.29 to 2.36 Å, where O had 1 Al at 1.70 Å and 2 Ca at 2.26 Å (of which 1 Ca is now 3.77 Å away and 1 Al is now 3.48 Å away), and lies 2.8 Å off the site.", "At a charge of 0 a carrier has a wide orbital, which in so small a cell gains up to 0.15 eV too much by exchange with itself, so it may be bound that much less.", "At a charge of −1 the extra electrons spread widely from each of the search's usual starting structures that settled in PBEsol, whose conduction band lies too low. So three distorted starting structures were relaxed again at a k-point where that band lies 0.68 eV higher. The lowest structure that kept those electrons localised was relaxed in r²SCAN at the usual k-point, and kept them there too.", "At a charge of −1 it has moved so far that it is really an interstitial beside a vacancy. Only the nearest neighbours are listed, so longer bonds may be left out.", "HSE06 often makes so wide a gap too narrow, by a few tenths of an eV or, in the widest, by over 2 eV, so levels may lie further from one edge or both than is given, and one just inside the true gap may be missed."]}, "run_times": {"this_property": ["Our DFT code, r²SCAN single point (57 atoms, 16 k-points): 16 s on 16 vCPUs (AMD EPYC).", "Our DFT code, HSE06 single point (57 atoms, 2×2×2 k-mesh): 3.5 min on 32 vCPUs (AMD EPYC).", "Our DFT code, r²SCAN single point with band energies (57 atoms, 3×3×3 k-mesh, bands at 4 k-points): 28 s on 16 vCPUs (AMD EPYC).", "Our DFT code, r²SCAN DFPT Γ-point phonons, permittivity and Born charges with their ground state (57 atoms, 16 k-points, further k-points of its own for the field's response): 6.4 min on 16 vCPUs (AMD EPYC).", "pydefect, finite-size charge corrections, 12 runs: 1 to 3 s each on 4 vCPUs, summing to 25 s.", "Its runs, timed or not, include those on the perfect crystal, and the semilocal search for the defect's structures."]}}